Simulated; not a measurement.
{"formula": "Ag2GeTe2Se", "space_group": "Cmc2_1", "property": "Seebeck coefficient against doping and temperature", "of": {"carriers": "electrons"}, "method": {"name": "Boltzmann equation at a constant relaxation time, on HSE06's bands with spin–orbit coupling, as our own script fitted them to its levels and r²SCAN's", "program": "The DFT code and BoltzTraP2 26.3.1", "known_error": "In our tests on 16 doped crystals with gaps under 1 eV in r²SCAN, it missed 66 measured coefficients by 20 μV/K in the median, and nine in ten by under 70."}, "notes": ["BoltzTraP2 interpolated the bands from 233 k-points that symmetry leaves distinct, and misses further points near the edges by about 2 meV.", "The undoped values hang on the gap, and the coefficient above all on the assumption that electrons and holes have the same relaxation time. At 300 K they hold only for a perfect crystal, since a real one's defects can outnumber so few carriers. At 300 K the coefficient can be tens of μV/K off, since the sums count no state over 18 kT from the Fermi level.", "Each mass is that of one parabolic band with as many electrons and the same conductivity or Seebeck coefficient. Those are of the electrons alone, and count the undoped crystal's own among them.", "The values without an axis are for grains of all orientations side by side.", "While one sign of carrier conducts, the coefficient depends on how the relaxation time changes with energy, and not on its length. The second set of values has scattering in proportion to the density of states, which in doped crystals missed measurements by more, nearly always falling short, and sometimes had the wrong sign.", "Doping only moves the Fermi level in the static crystal's bands, which is crude at 10²¹ per cm³. Phonon drag and polarons are left out, and whether the crystal can be so doped or so heated isn't calculated.", "The remaining notes are on the crystal's structure and ground state.", "r²SCAN+rVV10 puts Cu's and Ag's filled d levels too high, so such a compound's gap is typically 0.6 to 1.1 eV too narrow, and can close."], "caution": "Some of these results are doubtful; see the notes after them.", "values": {"net_doping_per_cm3": [1e+18, 1e+19, 1e+20, 1e+21], "seebeck_coefficient_microvolt_per_K": {"300 K": [-207, -72, -59, null], "600 K": [-308, -152, -107, -65], "900 K": [-242, -246, -156, -83]}, "seebeck_coefficient_with_scattering_by_density_of_states_microvolt_per_K": {"300 K": [-154, -28, 80, null], "600 K": [-237, -72, 42, 99], "900 K": [-247, -140, -2, 110]}, "seebeck_coefficient_by_axis_microvolt_per_K": {"a": {"300 K": [-213, -73, -64, null], "600 K": [-312, -153, -108, -55], "900 K": [-256, -246, -155, -75]}, "b": {"300 K": [-211, -72, -70, null], "600 K": [-310, -154, -121, -67], "900 K": [-218, -252, -169, -81]}, "c": {"300 K": [-204, -72, -52, null], "600 K": [-306, -150, -99, -69], "900 K": [-249, -242, -151, -87]}}, "conductivity_over_relaxation_time_1e18_per_ohm_m_s": {"300 K": [0.24, 2.0, 8.5, null], "600 K": [0.2, 1.6, 7.0, 25], "900 K": [0.31, 1.0, 5.3, 21]}, "conductivity_over_relaxation_time_by_axis_1e18_per_ohm_m_s": {"a": {"300 K": [0.16, 1.4, 5.6, null], "600 K": [0.13, 1.1, 4.7, 17], "900 K": [0.2, 0.67, 3.6, 14]}, "b": {"300 K": [0.18, 1.5, 6.4, null], "600 K": [0.15, 1.2, 5.5, 23], "900 K": [0.24, 0.76, 4.2, 19]}, "c": {"300 K": [0.39, 3.1, 13, null], "600 K": [0.32, 2.5, 11, 35], "900 K": [0.48, 1.6, 8.2, 31]}}, "undoped_seebeck_coefficient_microvolt_per_K": {"300 K": -690, "600 K": -330, "900 K": -202}, "undoped_seebeck_coefficient_with_scattering_by_density_of_states_microvolt_per_K": {"300 K": -843, "600 K": -398, "900 K": -266}, "undoped_seebeck_coefficient_by_axis_microvolt_per_K": {"a": {"300 K": -681, "600 K": -341, "900 K": -221}, "b": {"300 K": -648, "600 K": -294, "900 K": -165}, "c": {"300 K": -712, "600 K": -343, "900 K": -214}}, "undoped_conductivity_over_relaxation_time_1e18_per_ohm_m_s": {"300 K": 7.7e-05, "600 K": 0.033, "900 K": 0.26}, "undoped_conductivity_over_relaxation_time_by_axis_1e18_per_ohm_m_s": {"a": {"300 K": 5e-05, "600 K": 0.022, "900 K": 0.17}, "b": {"300 K": 5.7e-05, "600 K": 0.025, "900 K": 0.21}, "c": {"300 K": 0.00013, "600 K": 0.052, "900 K": 0.4}}, "undoped_carriers_of_each_sign_per_cm3": {"300 K": 280000000000000.0, "600 K": 1.5e+17, "900 K": 2e+18}, "fermi_level_above_the_conduction_band_bottom_eV": {"300 K": [0.01, 0.14, 0.35, null], "600 K": [-0.05, 0.1, 0.3, 0.49], "900 K": [-0.1, 0.01, 0.22, 0.46]}, "conductivity_mass_in_electron_masses": {"300 K": [0.12, 0.14, 0.33, null], "600 K": [0.15, 0.18, 0.4, 1.1], "900 K": [0.26, 0.29, 0.53, 1.3]}, "seebeck_mass_in_electron_masses": {"300 K": [0.1, 0.12, 0.43, null], "600 K": [0.12, 0.14, 0.42, 1.1], "900 K": [0.21, 0.24, 0.47, 0.96]}, "highest_power_factor_over_relaxation_time_1e10_W_per_m_K2_s": {"300 K": 6.3, "600 K": 14, "900 K": 18}, "doping_at_that_power_factor_per_cm3": {"300 K": 4e+20, "600 K": 4e+20, "900 K": 5e+20}, "seebeck_coefficient_at_that_power_factor_microvolt_per_K": {"300 K": -59, "600 K": -93, "900 K": -116}, "with_a_coefficient_of_at_least_100_microvolt_per_K": {"highest_power_factor_over_relaxation_time_1e10_W_per_m_K2_s": {"300 K": 1.2, "600 K": 13}, "doping_at_that_power_factor_per_cm3": {"300 K": 3e+18, "600 K": 3e+20}, "seebeck_coefficient_at_that_power_factor_microvolt_per_K": {"300 K": -126, "600 K": -100}}, "gap_of_these_bands_eV": 0.53}, "structure": {"cell": {"a": 13.163, "b": 7.478, "c": 7.023}, "sites": [["Ag", "8b", 0.1513, 0.165, 0], ["Ge", "4a", 0, 0.3503, 0.4902], ["Te", "8b", 0.1616, 0.1884, 0.3897], ["Se", "4a", 0, 0.3504, 0.851]], "relaxed_in": "r²SCAN+rVV10", "starting_structure": "a calculated one from the Alexandria database"}, "ground_state": {"method": "r²SCAN+rVV10", "program": "dft", "energy_above_hull_meV_per_atom": 44, "magnetic_order": "none"}, "notes_on_the_results": {"notes": ["The bands are r²SCAN's, corrected by a fit to HSE06's own levels at 38 k-points. Near the edges the fit misses a point that is left out of it by about 5 meV, on average.", "The bands have a gap of 0.53 eV, against a gap of 0.18 eV in r²SCAN with spin–orbit coupling.", "Within 0.3 eV of their bottom, the conduction bands have minima at Γ (one valley).", "The undoped crystal's own electrons and holes change the coefficient by 10 μV/K or more up to 10¹⁹ per cm³ at 900 K, and the second set's often at heavier doping and lower temperature too. Those values hang on the gap, and on giving electrons and holes the same relaxation time.", "A null Seebeck coefficient at one doping is where the Fermi level would lie over 0.5 eV beyond the gap, which wasn't calculated.", "The highest power factor is sought among the dopings of 10¹⁷ to 10²¹ per cm³ that give the coefficient the carriers' own sign, and leave the Fermi level within 0.5 eV of the gap. At 300 and 600 K its coefficient is under 100 μV/K in size, so the carriers' own conduction of heat would leave a poor thermoelectric."]}, "run_times": {"this_property": ["r²SCAN single point, 2 runs (12 atoms): 14 s (36 k-points) and 27 s (120 k-points) on 4 vCPUs (AMD EPYC).", "r²SCAN single point with band energies (12 atoms, 72 k-points, bands at 85 k-points): 16 s on 16 vCPUs (AMD EPYC).", "r²SCAN single point with band energies (12 atoms, 72 k-points, bands at 12 k-points): 22 s on 4 vCPUs (AMD EPYC).", "r²SCAN+SOC single point with band energies, 7 runs (12 atoms, 72 k-points): from 21 s (bands at 8 k-points) to 79 s (bands at 55 k-points) on 16 vCPUs (AMD EPYC), summing to 5.8 min.", "Gaussian-process model of a hybrid's correction to the bands, 3 runs: 1 to 2 s each on 4 vCPUs (AMD EPYC), summing to 5 s.", "HSE06+SOC single point with band energies, 5 runs (12 atoms, 3×3×3 k-mesh, bands at 6 k-points, light settings): 1.7 to 3.8 min each on 32 vCPUs, summing to 12 min.", "BoltzTraP2, band interpolation and Boltzmann transport (12 atoms, 14 bands, 233 irreducible k-points): 9 s on 4 vCPUs (AMD EPYC).", "BoltzTraP2, band interpolation and search for valleys (12 atoms, 14 bands, 233 irreducible k-points): 5 s on 4 vCPUs (AMD EPYC).", "Together these used 8.3 vCPU-hours."]}}